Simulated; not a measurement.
{"material": "amorphous SiO₂/largely crystalline HfO₂ with an oxide layer of 75% Dy and 25% Ca", "family": "dipole layers between amorphous silica and largely crystalline hafnia", "design": {"dopant": "Ca", "codopant": "Dy", "share": 75}, "added_cations_1e14_per_cm2": {"Ca": 1.81, "Dy": 5.44}, "method": "Learned potentials made this structure. NEP89 quenched the two films, and PET-MAD relaxed them, and then, with every mass set to 25 u, melted the middle of the stack at 5000 K, held it at 3200 K for 4.5 ps, cooled it to 1400 K in 9 ps and then to 100 K, and relaxed it. r²SCAN in our DFT code at 500 eV (PAW, Γ point, dipole correction) then relaxed it for up to 12 steps, towards 0.12 eV/Å. Atoms tagged 0 stayed where the potentials put them, and those tagged 2 moved as one body. The undoped stacks' and crystalline oxides' values were calculated beforehand in our DFT code, with the same PAW files. A threshold shift is the vacuum step of a blank, which is the same stack with a layer of HfO₂, less this stack's. The learned potential is poor for open 4f shells, so it melted Y in place of Dy, and only the DFT relaxation tells the two apart. There Dy is trivalent, with its 4f electrons held in the core, so their levels are left out of the gap.", "check_against_measurements": "This method missed its check: for six elements, differences between mean shifts were 0.32 V off, where 0.25 was allowed and predicting no change gives 0.44. That supports a large change's direction, and not its size. The other quantities are unchecked. No measured shift was compared for Ca. Measured with Dy alone, in other stacks: about −0.25 V from a 1 nm cap, of which an unknown share reached the interface (Van Elshocht et al., Journal of Vacuum Science and Technology B 27, 209, 2009).", "limits": "There is no silicon channel, gate metal or fixed charge, and the layer was put at the interface by hand. The potentials have no explicit long-range electrostatics. PET-MAD's energies favour large dipoles more than r²SCAN's do, so it probably exaggerates differences between layers. The slab's free faces can set its gap. The melt's height is fixed by an assumed volume for each oxide, which the added thickness mostly repeats.", "note": "This is one small glass. Its step scatters from glass to glass by 0.6 to 1.2 V, depending on the layer, so only the mean of many is a prediction. A state's shares are as our DFT code divides it among the atoms, and another division would give other shares.", "caution": "Some of these results are doubtful; see the notes after them.", "zero_of_the_shifts": "The blank only adds HfO₂ to HfO₂, which should shift nothing, yet its vacuum step lies 0.26 ± 0.05 V from that of the stack with no layer, for an unknown cause. So the zero of these shifts is unsure by about that much, and those from the blank were mostly more negative than the measured ones.", "threshold_shift_of_all_cells_V": {"mean": -0.595, "standard_error": 0.078, "cells": 128, "mean_from_the_stack_with_no_layer": -0.33}, "r2SCAN": {"vacuum_step_hafnia_less_silica_eV": 0.031, "slab_gap_eV": 3.94, "highest_filled_state_shares": {"Si": 0.0, "O": 0.94, "Hf": 0.05, "Dy": 0.01, "Ca": 0.0}, "lowest_empty_state_shares": {"Si": 0.18, "O": 0.71, "Hf": 0.01, "Dy": 0.07, "Ca": 0.03}, "threshold_shift_V": -2.123, "largest_force_left_eV_per_angstrom": 0.837, "dopants": {"Ca": {"effective_coordination_number": 4.32, "oxygen_bond_angstrom": 2.321, "share_of_its_oxygens_on_Si": 0.25, "share_of_its_oxygens_on_Hf": 0.75}, "Dy": {"effective_coordination_number": 5.29, "oxygen_bond_angstrom": 2.276, "share_of_its_oxygens_on_Si": 0.42, "share_of_its_oxygens_on_Hf": 0.62}}, "Si_O_Si_bridges": 42, "oxygens_on_one_Si": 12, "O_O_bonds": 0}, "structure_from_the_learned_potentials": {"cell_angstrom": [10.5, 10.5, 29.0], "elements": "Si O Si Si Si O O O O Si O O Si O O O O O Si O O Si O O Si Si O Si O Si O O O O Si O O Si O Si O O O Si Si O Si Si Si O Si O O O Si O O O O O O O O Si O O O O O Si O O O Hf Hf Hf Hf Hf Hf O Hf O Hf O O O O O Hf Hf O O O O Hf O O O Hf O O O O O Hf O O O O Hf Hf Hf Hf O O O O O O O O Hf O Hf O O O Hf O O O O Hf O O O O Hf O Hf O O Hf O Dy Dy Dy O O O Dy O Dy O O O Ca O O Dy Ca O O", "tags": "1111011000111011111000110010011000100100011110010011110001100100001101111212212111112121222112222111121212112122121122111121122111221122222212221111111111111111111", "positions_angstrom": [[9.216, 8.722, 11.958], [10.035, 10.179, 11.824], [8.481, 9.769, 14.763], [2.583, 7.776, 9.383], [8.864, 7.868, 6.381], [10.31, 2.218, 11.945], [1.799, 7.128, 10.647], [5.533, 2.681, 6.719], [7.373, 4.471, 6.079], [2.384, 2.802, 8.934], [2.724, 9.361, 12.629], [9.196, 3.832, 10.337], [5.61, 6.729, 11.039], [10.433, 10.126, 8.61], [3.149, 9.32, 9.402], [8.924, 1.225, 9.847], [8.515, 8.542, 10.497], [3.185, 1.581, 9.664], [7.81, 7.528, 9.425], [9.747, 3.645, 5.43], [7.304, 3.575, 8.523], [9.928, 2.061, 5.81], [4.396, 7.759, 11.547], [0.986, 8.999, 14.492], [4.35, 5.27, 8.839], [6.373, 3.944, 7.229], [5.278, 9.611, 13.266], [0.784, 9.171, 7.597], [3.167, 4.187, 8.719], [0.967, 6.522, 11.882], [0.606, 4.923, 11.778], [6.188, 0.344, 5.7], [8.029, 0.079, 7.545], [1.421, 7.861, 8.283], [0.123, 3.567, 11.022], [2.064, 2.247, 7.471], [4.922, 0.519, 8.053], [3.162, 1.961, 15.195], [10.311, 8.581, 6.46], [8.949, 4.845, 6.212], [3.718, 6.763, 8.918], [10.113, 7.386, 12.101], [8.352, 8.917, 13.329], [8.519, 4.543, 9.071], [4.023, 0.209, 9.418], [1.906, 10.106, 6.914], [2.13, 1.106, 6.338], [9.175, 1.07, 11.43], [5.07, 1.144, 6.552], [5.334, 5.141, 7.57], [4.294, 9.321, 12.036], [7.393, 2.918, 14.19], [4.715, 10.469, 10.912], [8.155, 5.974, 9.716], [7.746, 10.481, 5.94], [3.649, 1.097, 5.754], [9.071, 6.394, 5.706], [5.114, 5.309, 10.313], [6.469, 6.492, 12.365], [9.815, 1.931, 7.439], [0.899, 1.515, 5.339], [2.798, 3.063, 16.347], [9.45, 4.824, 7.768], [9.256, 0.728, 8.378], [8.181, 7.773, 7.866], [7.981, 8.925, 5.5], [1.864, 6.768, 13.2], [7.775, 1.077, 12.121], [8.751, 1.072, 5.222], [2.233, 8.237, 13.836], [6.247, 7.627, 9.807], [1.138, 3.136, 9.872], [0.215, 2.584, 19.131], [7.142, 9.14, 23.348], [5.328, 7.576, 18.153], [8.892, 6.556, 22.25], [5.39, 1.304, 22.247], [3.402, 5.231, 19.503], [5.39, 6.554, 22.25], [5.595, 1.196, 20.158], [7.241, 5.501, 19.512], [0.208, 7.694, 17.514], [8.474, 2.151, 15.611], [5.972, 3.965, 19.04], [1.889, 10.435, 23.718], [5.323, 9.067, 19.695], [0.145, 5.148, 21.77], [6.844, 5.918, 17.507], [0.141, 9.143, 23.349], [1.89, 6.554, 22.254], [0.137, 10.397, 21.765], [1.64, 9.216, 19.475], [1.727, 6.378, 20.127], [3.639, 10.392, 21.763], [0.141, 3.891, 23.351], [7.142, 2.418, 21.959], [1.888, 2.741, 23.774], [5.334, 6.33, 20.058], [8.636, 7.013, 16.934], [0.806, 0.572, 17.689], [9.142, 6.413, 20.201], [8.892, 7.992, 23.776], [9.568, 0.503, 14.686], [5.39, 10.433, 23.72], [7.313, 9.704, 19.717], [0.142, 7.673, 21.959], [9.027, 6.05, 15.327], [7.142, 0.226, 15.041], [8.889, 10.434, 23.724], [3.604, 10.215, 19.559], [8.892, 1.305, 22.249], [3.641, 9.141, 23.348], [0.12, 0.492, 19.543], [1.89, 7.994, 23.778], [7.355, 7.854, 18.782], [5.789, 5.444, 14.978], [7.143, 10.391, 21.763], [3.64, 7.667, 21.962], [3.74, 0.994, 18.037], [9.401, 9.258, 19.597], [4.122, 5.919, 17.754], [7.064, 2.275, 19.173], [0.14, 2.425, 21.956], [2.15, 2.463, 18.282], [8.412, 3.805, 19.772], [7.142, 7.667, 21.96], [8.888, 5.183, 23.721], [0.246, 7.767, 19.489], [8.643, 1.106, 20.094], [10.066, 3.148, 15.593], [5.391, 2.741, 23.773], [3.637, 5.14, 21.768], [10.328, 4.514, 19.556], [3.723, 8.937, 17.799], [7.138, 5.141, 21.765], [3.64, 2.418, 21.96], [5.389, 5.182, 23.723], [3.639, 3.889, 23.351], [8.892, 2.742, 23.777], [1.888, 1.306, 22.245], [7.221, 2.692, 17.118], [5.391, 7.992, 23.774], [7.141, 3.889, 23.349], [1.89, 5.184, 23.73], [1.73, 9.31, 16.797], [5.498, 4.29, 16.756], [5.347, 0.026, 16.687], [5.878, 8.36, 16.351], [2.58, 2.239, 13.709], [1.57, 4.542, 18.336], [1.08, 0.629, 13.691], [3.47, 3.336, 19.434], [6.102, 1.274, 13.401], [6.991, 0.318, 18.12], [2.498, 0.474, 15.465], [9.529, 5.417, 17.969], [7.692, 5.114, 13.805], [2.026, 1.14, 20.133], [3.36, 7.965, 14.921], [5.416, 7.454, 14.43], [0.512, 4.958, 16.247], [8.688, 8.801, 15.985], [4.801, 1.764, 15.227]]}, "structure_after_r2SCAN": {"cell_angstrom": [10.5, 10.5, 29.0], "elements": "Si O Si Si Si O O O O Si O O Si O O O O O Si O O Si O O Si Si O Si O Si O O O O Si O O Si O Si O O O Si Si O Si Si Si O Si O O O Si O O O O O O O O Si O O O O O Si O O O Hf Hf Hf Hf Hf Hf O Hf O Hf O O O O O Hf Hf O O O O Hf O O O Hf O O O O O Hf O O O O Hf Hf Hf Hf O O O O O O O O Hf O Hf O O O Hf O O O O Hf O O O O Hf O Hf O O Hf O Dy Dy Dy O O O Dy O Dy O O O Ca O O Dy Ca O O", "tags": "1111011000111011111000110010011000100100011110010011110001100100001101111212212111112121222112222111121212112122121122111121122111221122222212221111111111111111111", "positions_angstrom": [[9.265, 8.683, 11.819], [10.114, 10.091, 11.67], [8.61, 9.598, 14.588], [2.59, 7.783, 9.378], [8.864, 7.868, 6.381], [10.407, 2.181, 11.891], [1.853, 7.1, 10.64], [5.533, 2.681, 6.719], [7.373, 4.471, 6.079], [2.384, 2.802, 8.934], [2.851, 9.361, 12.54], [9.198, 3.876, 10.377], [5.664, 6.711, 10.989], [10.433, 10.126, 8.61], [3.151, 9.324, 9.395], [8.958, 1.259, 9.834], [8.507, 8.536, 10.394], [3.176, 1.576, 9.672], [7.777, 7.508, 9.39], [9.747, 3.645, 5.43], [7.304, 3.575, 8.523], [9.928, 2.061, 5.81], [4.523, 7.752, 11.602], [1.256, 9.125, 14.521], [4.35, 5.27, 8.839], [6.373, 3.944, 7.229], [5.413, 9.682, 13.229], [0.784, 9.171, 7.597], [3.167, 4.187, 8.719], [1.002, 6.502, 11.865], [0.703, 4.883, 11.764], [6.188, 0.344, 5.7], [8.029, 0.079, 7.545], [1.421, 7.861, 8.283], [0.146, 3.552, 11.004], [2.064, 2.247, 7.471], [4.922, 0.519, 8.053], [3.692, 1.917, 15.1], [10.311, 8.581, 6.46], [8.949, 4.845, 6.212], [3.718, 6.763, 8.918], [10.099, 7.3, 11.949], [8.35, 8.805, 13.15], [8.524, 4.531, 9.077], [4.032, 0.208, 9.421], [1.906, 10.106, 6.914], [2.13, 1.106, 6.338], [9.294, 1.008, 11.404], [5.07, 1.144, 6.552], [5.334, 5.141, 7.57], [4.42, 9.349, 12.021], [7.716, 2.914, 14.009], [4.813, 10.455, 10.845], [8.104, 5.955, 9.681], [7.746, 10.481, 5.94], [3.649, 1.097, 5.754], [9.071, 6.394, 5.706], [5.116, 5.294, 10.301], [6.638, 6.46, 12.219], [9.815, 1.931, 7.439], [0.899, 1.515, 5.339], [3.062, 3.001, 16.139], [9.45, 4.824, 7.768], [9.256, 0.728, 8.378], [8.181, 7.773, 7.866], [7.981, 8.925, 5.5], [1.852, 6.831, 13.184], [7.896, 1.011, 12.095], [8.751, 1.072, 5.222], [2.375, 8.284, 13.755], [6.212, 7.614, 9.72], [1.081, 3.146, 9.775], [0.745, 2.432, 18.884], [7.673, 8.983, 23.077], [5.871, 7.441, 17.899], [9.423, 6.399, 21.978], [5.92, 1.148, 21.975], [3.933, 5.098, 19.256], [5.921, 6.397, 21.979], [6.091, 1.021, 19.888], [7.746, 5.313, 19.276], [0.642, 7.566, 17.299], [8.865, 1.98, 15.255], [6.506, 3.796, 18.763], [2.42, 10.278, 23.446], [5.871, 8.881, 19.496], [0.676, 4.991, 21.499], [7.452, 5.724, 17.241], [0.672, 8.986, 23.078], [2.421, 6.398, 21.982], [0.668, 10.24, 21.494], [2.136, 9.098, 19.157], [2.282, 6.291, 19.868], [4.169, 10.235, 21.491], [0.672, 3.734, 23.08], [7.672, 2.261, 21.688], [2.419, 2.584, 23.503], [5.868, 6.17, 19.793], [9.236, 6.736, 16.647], [1.192, 0.394, 17.378], [9.67, 6.234, 19.881], [9.423, 7.835, 23.505], [9.733, 0.262, 14.43], [5.921, 10.276, 23.448], [7.832, 9.549, 19.443], [0.672, 7.516, 21.688], [9.623, 5.722, 15.044], [7.371, 0.182, 14.872], [9.419, 10.277, 23.452], [4.186, 10.096, 19.348], [9.423, 1.148, 21.977], [4.172, 8.984, 23.076], [0.622, 0.332, 19.253], [2.421, 7.838, 23.506], [7.878, 7.721, 18.456], [6.185, 5.407, 14.788], [7.673, 10.234, 21.492], [4.171, 7.51, 21.69], [4.228, 0.886, 17.83], [9.906, 9.101, 19.385], [4.694, 5.757, 17.502], [7.594, 2.106, 18.907], [0.671, 2.268, 21.685], [2.694, 2.341, 18.135], [8.931, 3.64, 19.519], [7.672, 7.51, 21.688], [9.418, 5.026, 23.449], [0.759, 7.637, 19.273], [9.148, 0.949, 19.803], [10.721, 2.581, 15.064], [5.922, 2.584, 23.502], [4.168, 4.983, 21.496], [10.85, 4.354, 19.31], [4.278, 8.832, 17.624], [7.669, 4.984, 21.494], [4.17, 2.261, 21.688], [5.919, 5.025, 23.452], [4.17, 3.732, 23.079], [9.423, 2.585, 23.505], [2.419, 1.15, 21.974], [7.876, 2.589, 16.891], [5.922, 7.835, 23.502], [7.672, 3.732, 23.077], [2.421, 5.027, 23.458], [2.251, 9.138, 16.677], [6.052, 4.142, 16.507], [5.723, -0.124, 16.465], [6.219, 8.222, 16.056], [3.295, 2.108, 13.541], [2.139, 4.401, 18.182], [1.328, 0.848, 13.978], [4.054, 3.205, 19.22], [6.206, 1.328, 13.284], [7.429, 0.167, 17.845], [3.102, 0.41, 15.384], [10.153, 5.116, 17.623], [8.017, 5.115, 13.571], [2.541, 0.984, 19.864], [3.54, 7.906, 14.779], [5.59, 7.355, 14.218], [1.074, 4.493, 15.951], [8.894, 8.511, 15.686], [5.321, 1.915, 15.31]]}, "notes_on_the_results": {"known_limit": "Where our DFT code holds a lanthanide's 4f shell in the core, it uses pslibrary's PAW files with an added f projector. That projector was set by agreement with VASP, so a repeat in VASP isn't wholly independent. "}, "run_times": ["melt and quench of 2 cells with the learned potential PET-MAD, 64 runs (163 atoms): 2,611 to 8,496 s each on 4 vCPUs (AMD EPYC, Intel Xeon).", "r²SCAN relaxation in our DFT code, 128 runs (163 atoms): 133 to 1,072 s each on 16 vCPUs (AMD EPYC, Intel Xeon).", "HSE06 single point in our DFT code, 4 runs (163 atoms): 507 to 1,267 s each on 16 vCPUs (AMD EPYC, Intel Xeon)."]}